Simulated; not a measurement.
{"formula": "InAlP2", "space_group": "I-42d", "property": "point defect", "of": {"defect": "Tb on In's site"}, "method": {"name": "r²SCAN supercell at one k-point, searched from several starting structures in PBEsol, corrected for its size, and set against HSE06's band edges, with the 4f electrons of Tb held in the core, as many as Tb³⁺ has", "program": "VASP 6.6.1, with our DFT code for the band edges and the permittivity, and pydefect 0.10.1 for the correction", "known_error": "This sort of defect wasn't checked systematically, but donors' levels deeper than 0.1 eV were 0.4 eV from measured ones on average, and anion vacancies' 0.6 eV; any level at which the 4f shell of Tb gains or loses an electron is missing, and so is any charge that needs one; formation energies were 0.5 eV off for Schottky and Frenkel pairs, nearly all in halides, and a like calculation of neutral oxygen vacancies was 0.8 eV off."}, "notes": ["Charges from +2 to −2 were calculated, in a supercell of 48 atoms whose images lie 10.6 Å apart. There, at one mean-value k-point, away from Γ, VASP relaxed 16 defect structures with PBEsol, and then, with r²SCAN, the best at each charge that the defect held. A relaxation stops, often at its first step in the second functional, once it is predicted to gain under 4 meV more in the first or 8 meV in the second, and that gain is counted. One that runs out of steps may have up to 50 meV left. The size correction (after Kumagai and Oba) uses a static permittivity of 10.9 to 11.1 by axis.", "The 4f electrons of Tb are held in the core, so any band edge, level or trapping that they would bring is left out.", "The remaining notes are on the crystal's structure and ground state.", "The gap in r²SCAN is typically 20 to 30% too narrow, by our tests."], "caution": "Some of these results are doubtful; see the notes after them.", "values": {"host_band_gap_eV": 2.36, "stable_charges": [0], "transition_levels": [], "formation_energy_with_fermi_level_at_valence_band_top_eV": {"0": 1.7, "-1": 4.41, "-2": 7.37}, "formation_energy_with_fermi_level_in_mid_gap_eV": 1.7, "growth_for_these_energies": {"favours_the_defect": "most", "chemical_potentials_from_elements_at_0_K_eV": {"Tb": -2.99, "In": 0.0}, "in_equilibrium_with": ["solid AlP from the Materials Project", "solid TbP from the Materials Project"]}}, "structure": {"cell": {"a": 5.691, "c": 11.327}, "sites": [["In", "4a", 0, 0, 0], ["Al", "4b", 0, 0, 0.5], ["P", "8d", 0.2773, 0.25, 0.125]], "relaxed_in": "r²SCAN", "starting_structure": "a calculated one from the Alexandria database"}, "ground_state": {"method": "r²SCAN", "program": "our DFT code", "energy_above_hull_meV_per_atom": 0, "magnetic_order": "none"}, "notes_on_the_results": {"notes": ["Aligned by the mean electrostatic potential, HSE06's valence-band top lies 0.28 eV below r²SCAN's, and its conduction-band bottom 0.07 eV above r²SCAN's, whose gap is 2.00 eV with the supercell's settings. Unless it is said below, a deep level stays put while those edges move, so its depth changes by that edge's shift.", "The defect is neutral at every Fermi level, with no level in the gap. No negative state was found to be stable in the gap (though the crossing (0/−1) lies only 0.35 eV inside the conduction band).", "At a charge of 0, it has 4 P at 2.70 Å, where In had 4 P at 2.55 Å.", "With the Fermi level at the valence-band top, the formation energy is 3.20 eV at a charge of +2. By these runs that charge is never stable, and in a larger cell the defect may not keep it.", "At a charge of −1 and −2, where it isn't stable, the last carriers may be the band's own, which only so small a cell holds near the defect. An electron that might trap itself beside it wasn't sought. Only the nearest neighbours are listed, so longer bonds may be left out."]}, "run_times": {"this_property": ["Our DFT code, r²SCAN single point (8 atoms, 75 k-points): 5 s on 4 vCPUs (AMD EPYC).", "Our DFT code, HSE06 single point with band energies (8 atoms, 75 k-points, bands at 3 k-points): 38 s on 16 vCPUs (AMD EPYC).", "Our DFT code, r²SCAN single point with band energies (8 atoms, 5×5×5 k-mesh, bands at 4 k-points): 6 s on 4 vCPUs (AMD EPYC).", "Our DFT code, r²SCAN DFPT Γ-point phonons, permittivity and Born charges with their ground state (8 atoms, 75 k-points, 7×7×7 k-mesh for the density and further k-points of its own for the field's response): 26 s on 16 vCPUs (AMD EPYC).", "pydefect, finite-size charge corrections, 17 runs: 2 to 3 s each on 4 vCPUs (AMD EPYC), summing to 35 s.", "Its runs, timed or not, include those on the perfect crystal, and any on an element, but not those behind its hull of competing phases."]}}